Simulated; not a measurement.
{"formula": "Ti6AlAs2", "space_group": "P-62m", "property": "relaxed structure and formation energy", "method": {"name": "r²SCAN", "program": "dft", "known_error": "On compounds other than oxides and halides in our tests, it missed measured formation enthalpies by 0.06 eV per atom and volumes by 1.6% on average. Its competing phases and elements may have used any of our builds. Put on one zero, their energies agreed within 0.13 meV per atom in nine of ten, but about one magnetic run in fifty ended in another state."}, "notes": ["A learned potential took the relaxation's first steps, and DFT finished it. No distortion of lower symmetry was looked for, except any that an order of spins or orbitals brings, so the crystal may be unstable against one.", "The hull is built from a list of measured and predicted phases of these elements, in the same method. Most of those were relaxed by a learned potential and then loosely by DFT, which in a few left the potential's cell as it was.", "In our tests the cohesive energies of 22 transition metals missed by 0.4 eV per atom on average, and a compound carries its elements' errors in proportion.", "The states at the Fermi level are averaged over about 0.1 eV.", "A label such as Ti1 counts that element's sites, in the structure's order.", "The formation energy is relative to ω-Ti (lower in r²SCAN than its usual form), fcc Al and black As (not its usual form).", "Our list of phases has no other structure of this formula, so none was compared."], "structure": {"cell": {"a": 6.84, "c": 3.627}, "sites": [["Ti", "3f", 0.4101, 0, 0], ["Ti", "3g", 0.7452, 0, 0.5], ["Al", "1a", 0, 0, 0], ["As", "2d", "1/3", "2/3", 0.5]], "relaxed_in": "r²SCAN", "before_relaxation": {"source": "a guess, made by putting other elements into a known structure and scaling its cell", "space_group": "P-62m", "cell": {"a": 6.96, "c": 3.555}, "sites": [["Ti", "3f", 0.3952, 0, 0], ["Ti", "3g", 0.7659, 0, 0.5], ["Al", "1a", 0, 0, 0], ["As", "2d", "1/3", "2/3", 0.5]]}}, "values": {"formation_energy_eV_per_atom": -0.703, "energy_above_hull_meV_per_atom": 38, "cohesive_energy_eV_per_atom": 4.86, "band_gap_eV": 0.0, "states_at_fermi_level_per_eV_per_atom": 0.36, "unenhanced_sommerfeld_coefficient_mJ_per_K2_per_mol_of_atoms": 0.86, "density_g_per_cm3": 5.24, "volume_Å3_per_atom": 16.33, "magnetic_order": "none", "dimensions_of_bonding": 3, "is_polar": false, "nearest_neighbours_Å": {"Ti–Al": 2.52, "Ti–As": 2.59}, "neighbours": {"Ti1": "4 As at 2.75 Å, 1 Al at 2.81 Å and 6 Ti (2 at 2.92 and 4 at 3.05 Å)", "Ti2": "2 Al at 2.52 Å, 2 As at 2.59 Å and 8 Ti (2 at 2.92, 2 at 3.02 and 4 at 3.05 Å)", "Al": "9 Ti (6 at 2.52 and 3 at 2.81 Å) [tricapped trigonal prism]", "As": "9 Ti (3 at 2.59 and 6 at 2.75 Å)"}, "shortest_distances_of_other_pairs_Å": {"Al–Al": 3.63}, "lowest_mixture_of_other_formulas": [{"formula": "Ti2As", "space_group": "Pnma", "share_of_atoms": 0.667, "formation_energy_eV_per_atom": -0.938, "structure_is_from": "OQMD"}, {"formula": "Ti3Al", "space_group": "P6_3/mmc", "share_of_atoms": 0.222, "formation_energy_eV_per_atom": -0.296, "structure_is_from": "the Materials Project"}, {"formula": "TiAl", "space_group": "P4/mmm", "share_of_atoms": 0.111, "formation_energy_eV_per_atom": -0.444, "structure_is_from": "the Materials Project"}], "energy_above_that_mixture_meV_per_atom": 38}, "notes_on_the_results": {"notes": ["Through its 4 As, Ti1 shares edges with 8 Ti, and corners with 16 Ti (Ti–As–Ti 70 to 139°). Through its 2 As, Ti2 shares edges with 2 Ti, and corners with 12 Ti (Ti–As–Ti 70 to 139°). That count leaves out Al.", "No lower state came from starting with parallel or opposed spins."]}, "run_times": {"relaxation_and_ground_state": ["The learned potential PET-MAD, first guess at the structure, which DFT may not use (9 atoms): 12 s on 4 vCPUs (AMD EPYC).", "r²SCAN single point, 9 runs: from 7 s (9 atoms, 250 k-points, light settings) to 32 s (18 atoms, 5×5×5 k-mesh, spin-polarised, light settings) on 4 vCPUs (AMD EPYC), summing to 2.5 min.", "r²SCAN single point, 3 runs (18 atoms, 180 k-points, spin-polarised, light settings): 19 to 22 s each on 16 vCPUs (AMD EPYC), summing to 62 s.", "r²SCAN relaxation (9 atoms, 360 k-points, 7 steps): 23 s on 4 vCPUs (AMD EPYC).", "r²SCAN single point with band energies (9 atoms, 396 k-points, bands at 148 k-points): 10 s on 16 vCPUs (AMD EPYC).", "Together these used 31 vCPU-minutes."]}}